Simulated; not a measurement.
{"formula": "Cu3VO6", "space_group": "Cmc2_1", "property": "electric field gradients and quadrupole couplings", "method": {"name": "r²SCAN", "program": "dft", "known_error": "In our tests on 74 crystals, none a known magnet or with a U, 83 quadrupole couplings lay typically 10% from the measured ones, but small ones can be far off, and in four salts with nearly degenerate d orbitals Fe's Mössbauer splittings were mostly 1.6 to 3 times too large."}, "notes": ["The gradients are for atoms at rest. Vzz is the tensor's principal value of largest size. A coupling is the size of eQVzz/h, for the isotope's tabulated quadrupole moment Q (Stone, IAEA, INDC(NDS)-0833, 2021). A site's number counts its element's sites in the structure's order.", "The gradients are those of the magnetic state, whose order, uneven filling of the orbitals or slight distortion can give a site a gradient or an asymmetry that the structure's symmetry forbids. Where it makes a site's atoms differ, the largest is given. An NQR line leaves out the hyperfine field of that order, which would split it.", "The remaining notes are on the crystal's structure and ground state.", "r²SCAN can choose the wrong magnetic order, or give one to a crystal that really has none."], "caution": "The crystal's structure or ground state is in some doubt; see the notes after the results.", "structure": {"cell": {"a": 7.934, "b": 11.853, "c": 5.303}, "sites": [["Cu", "4a", 0, 0.0074, 0], ["Cu", "8b", 0.181, 0.3916, 0.13], ["V", "4a", 0, 0.3018, 0.5988], ["O", "4a", 0, 0.3374, 0.9235], ["O", "4a", 0, 0.4192, 0.3877], ["O", "8b", 0.1581, 0.0036, 0.7493], ["O", "8b", 0.1693, 0.2247, 0.5321]], "relaxed_in": "r²SCAN", "starting_structure": "a calculated one from the Alexandria database"}, "values": {"sites": {"Cu1": {"Vzz_1e21_V_per_m2": -11.0, "asymmetry": 0.09, "Vzz_axis": "at 85° to its shortest bond (to O)", "isotope": "63Cu", "quadrupole_coupling_size_MHz": 58.6, "highest_NQR_line_MHz": 29.3}, "Cu2": {"Vzz_1e21_V_per_m2": -12.0, "asymmetry": 0.54, "Vzz_axis": "at 71° to its shortest bond (to O)", "isotope": "63Cu", "quadrupole_coupling_size_MHz": 63.8, "highest_NQR_line_MHz": 33.4}, "V": {"Vzz_1e21_V_per_m2": -0.78, "asymmetry": 0.45, "isotope": "51V", "quadrupole_coupling_size_MHz": 0.98, "highest_NQR_line_MHz": 0.205}, "O1": {"Vzz_1e21_V_per_m2": -5.38, "asymmetry": 0.3, "isotope": "17O", "quadrupole_coupling_size_MHz": 3.33, "highest_NQR_line_MHz": 0.982}, "O2": {"Vzz_1e21_V_per_m2": -2.88, "asymmetry": 0.61, "isotope": "17O", "quadrupole_coupling_size_MHz": 1.79, "highest_NQR_line_MHz": 0.504}, "O3": {"Vzz_1e21_V_per_m2": -9.0, "asymmetry": 0.23, "isotope": "17O", "quadrupole_coupling_size_MHz": 5.57, "highest_NQR_line_MHz": 1.65}, "O4": {"Vzz_1e21_V_per_m2": 4.66, "asymmetry": 0.44, "isotope": "17O", "quadrupole_coupling_size_MHz": 2.88, "highest_NQR_line_MHz": 0.835}}}, "ground_state": {"method": "r²SCAN", "program": "dft", "energy_above_hull_meV_per_atom": 64, "magnetic_order": "antiferromagnetic"}, "notes_on_the_results": {"notes": ["By Löwdin's projections, Cu1's d orbitals hold 9.15 electrons, and dxy + dx²−y² − (dxz + dyz)/2 − dz² is −0.68, with z along the axis of Vzz; Cu2's d orbitals hold 9.24 electrons, and dxy + dx²−y² − (dxz + dyz)/2 − dz² is −0.57, with z along the axis of Vzz. These counts move charge from anions to cations, so they compare only between sites with like neighbours, and to about 0.03 electron. A positive imbalance makes Vzz more positive, but uneven p orbitals, which aren't counted, often outweigh it.", "The remaining notes are on the crystal's structure and ground state.", "Without a U, the gap in r²SCAN of a compound with moments on an open d shell can be several times too narrow."]}, "run_times": {"this_property": ["r²SCAN single point with electric field gradients (40 atoms, 96 k-points, spin-polarised): 2.1 min on 16 vCPUs (AMD EPYC).", "r²SCAN single point (40 atoms, 96 k-points, spin-polarised): 3.3 min on 16 vCPUs (AMD EPYC).", "Together these used 88 vCPU-minutes."]}}